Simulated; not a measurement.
{"formula": "Ge7F16", "space_group": "Cc", "property": "surface energy and band edges", "of": {"face": "(1 1 0)", "terminations": ["Ge, with F at 0.31 Å beneath it as cut", "F, with F at 0.08 Å and GeF at 0.38 Å beneath it as cut"]}, "method": {"name": "r²SCAN+rVV10 on a slab", "program": "dft"}, "notes": ["The slab's two sides differ, so its energy and stress are their means, and any pair of numbers is in the order of the terminations.", "The slab is bare and stoichiometric. A learned potential (PET-OMat) chose its cut.", "The remaining notes are on the crystal's structure and ground state.", "The gap of a halide in r²SCAN+rVV10 is typically 25 to 35% too narrow, by our tests."], "caution": "Some of these results are doubtful; see the notes after them.", "structure": {"cell": {"a": 17.753, "b": 7.405, "c": 10.041, "beta": 89.93}, "sites": [["Ge", "4a", 0, 0.0583, 0], ["Ge", "4a", 0.0712, 0.4144, 0.6649], ["Ge", "4a", 0.1373, 0.1462, 0.2889], ["Ge", "4a", 0.2181, 0.3239, 0.95], ["Ge", "4a", 0.282, 0.1679, 0.5973], ["Ge", "4a", 0.3529, 0.3911, 0.2349], ["Ge", "4a", 0.4257, 0.0692, 0.8897], ["F", "4a", 0.0624, 0.1428, 0.4365], ["F", "4a", 0.069, 0.3287, 0.2165], ["F", "4a", 0.0784, 0.0234, 0.7126], ["F", "4a", 0.138, 0.4568, 0.9039], ["F", "4a", 0.1598, 0.143, 0.0077], ["F", "4a", 0.2186, 0.4269, 0.1117], ["F", "4a", 0.2189, 0.2257, 0.7831], ["F", "4a", 0.2802, 0.4941, 0.3898], ["F", "4a", 0.3004, 0.1954, 0.9901], ["F", "4a", 0.338, 0.023, 0.7026], ["F", "4a", 0.3481, 0.3659, 0.6574], ["F", "4a", 0.3734, 0.136, 0.4486], ["F", "4a", 0.4312, 0.4956, 0.3457], ["F", "4a", 0.4464, 0.3779, 0.0875], ["F", "4a", 0.4896, 0.1147, 0.292], ["F", "4a", 0.4931, 0.0079, 0.0452]], "relaxed_in": "r²SCAN+rVV10", "starting_structure": "a calculated one from the Materials Project", "slab": {"atoms": 138, "thickness_A": 20.5, "surface_cell": {"a": 9.62, "b": 10.04, "gamma": 89.9}}}, "values": {"mean_surface_energy_J_per_m2": null, "ionisation_energy_eV": null, "electron_affinity_eV": null}, "ground_state": {"method": "r²SCAN+rVV10", "program": "dft", "energy_above_hull_meV_per_atom": 9, "magnetic_order": "none"}, "notes_on_the_results": {"notes": ["As cut, the slab has an electric field inside, from a polar cut or from charge that passes between its sides, and it wasn't relaxed. Another termination of this face needn't have one. Such a field tilts a slab's levels, and makes its energy depend on its thickness. So its figures are unreliable, and none is given as a value.", "The cut breaks 3.1 Ge–F (1.81 to 1.96 Å) bonds per nm², besides 1.0 Ge–F (2.61 Å) contacts, for the two new faces together."], "on_the_method": {"known_error": "None applies, since it gives no value."}}, "run_times": {"this_property": ["The learned potential PET-OMat, first guess at the structure, which DFT may not use (46 atoms): 18 s on 4 vCPUs (AMD EPYC).", "The learned potential PET-OMat, screening and relaxations of candidate slabs, 6 runs: from 2.1 min (at most 128 atoms, 1 face) to 11 min (at most 200 atoms, 8 faces) on 16 vCPUs, summing to 33 min.", "r²SCAN+rVV10 single point, 31 runs: from 13 s (46 atoms, 3×3×3 k-mesh) to 22 min (138 atoms, 48 k-points, cell with vacuum) on 16 vCPUs, summing to 2.3 h.", "r²SCAN+rVV10 relaxation in a fixed cell, 2 runs (6 k-points, cell with vacuum): 3.0 min (92 atoms, 12 steps) and 9.7 min (138 atoms, 20 steps) on 16 vCPUs (AMD EPYC).", "r²SCAN+rVV10 single point with band energies, 2 runs: 10 s (46 atoms, 12 k-points, bands at 1 k-point) and 5.4 min (138 atoms, 6 k-points, bands at 17 k-points, cell with vacuum) on 16 vCPUs (AMD EPYC).", "HSE06 single point with band energies (46 atoms, 12 k-points, bands at 1 k-point): 43 s on 32 vCPUs (AMD EPYC).", "Together these used 51 vCPU-hours.", "These runs were for 11 cuts of its faces together."]}}